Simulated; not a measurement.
{"material": "Be on 4H-SiC(0001)", "family": "contacts to silicon carbide", "design": {"semiconductor": "4H-SiC", "face": "(0001)", "contact": "Be"}, "name": "Be on 4H-SiC(0001)", "semiconductor": "4H-SiC", "semiconductor_face": "(0001)", "contact": "Be", "contact_structure": "hcp", "contact_space_group": "P6_3/mmc", "spin": "none, so any magnetic order is left out", "terminating_element": null, "segregated_element": null, "method": "Periodic cells of alternating semiconductor and contact, each with two interfaces and its own orientation of the contact, which takes the strain. The learned potential PET-MAD chose each cell's endings and arrangement. Our DFT code then relaxed all but the semiconductor's middle in r²SCAN (PAW, 480 eV). A barrier joins r²SCAN's Fermi level to the bulk's HSE06 band edges through the electrostatic potential in that middle, with spin–orbit coupling in the valence edge. It is the named face's, and the interface energy is the mean of that face's and the opposite one's. The interface energy is against the bulk semiconductor and the strained contact, whose strain energy is the learned potential's, at the chemical potentials given, which are in the middle of any range that is left free, and against the pure element for any added atoms. That with no reservoir has each cell at the potentials that favour it least, of those that the two crystals allow. A relaxation has settled once its forces are under 0.12 eV/Å and the next step promises under 0.03 eV, or once they are under 0.35 eV/Å and two steps have gained under 0.03 eV.", "check_against_measurements": {"summary": "This method failed its comparison with measurements on such contacts. Against 8 published barriers of cleanly laid or reacted contacts on bare 6H-SiC, it was 0.39 eV off (root mean square), and 0.18 eV too high on average. Seven more, on oxygen-covered 3C-SiC, were 0.71 eV too low. Over all 15, the difference between two contacts was 0.51 eV off, which is worse than the 0.41 eV of predicting none, and had the right sign in only 12 of 23 pairs that differ by 0.2 eV or more. Most compounds, and interface energies, are unchecked. The calculated gaps are 0.11 to 0.14 eV under the measured ones in Hara's thesis (Kyoto University). So these values are this method's, and aren't known to be a real contact's.", "properties": {}}, "notes": ["on this polar face the barrier is rough, as the potential's slope in the semiconductor's middle is followed in a straight line to the face", "every interface is clean and at 0 K; the search lets the outer 3 to 4 Å of each crystal mix, which for a reactive metal can take up most or all of the contact, as that may be only 11 Å thick", "the search is short and can miss the lowest arrangement, and the barriers have no image lowering or band bending", "the k-mesh is shifted to leave out the zone's centre, so states at a band's very edge aren't sampled; a negative barrier means that the Fermi level lies in the band, and its size is rough", "VASP supplied the band edges' small steps from the k-mesh to the true extrema, and the spin–orbit shift", "the search could add or remove outer atoms, so the element that meets the contact needn't be the one that usually ends this face"], "caution": "Some of these results are doubtful; see the notes after them.", "electron_barrier_eV": 0.92, "hole_barrier_eV": 2.21, "hse06_band_gap_eV": 3.14, "interface_energy_J_per_m2": 2.02, "interface_energy_with_no_reservoir_J_per_m2": 2.37, "values_are": "means over the cells", "cells_without_a_result": 0, "barrier_standard_error_eV": 0.16, "barrier_standard_error_is": "from these cells' scatter", "chemical_potentials_against_the_elements_eV": {"Si": -0.36, "C": -0.36, "Be": 0.0}, "cells": [{"contact_face": "(0001)", "contact_strains_percent": [-0.3, -0.3], "area_angstrom2": 57.4, "formula": "C71Be100Si63", "electron_barrier_eV": 0.62, "hole_barrier_eV": 2.52, "interface_energy_J_per_m2": 1.95, "rough_electron_barrier_at_the_opposite_face_eV": 1.58, "k_mesh": [4, 4, 1], "largest_force_eV_per_angstrom": 0.039, "relaxation_settled": true, "thickest_mixed_layer_angstrom": 1.5, "contact_atoms": 100, "contact_atoms_over_3.6_angstrom_from_the_semiconductors": 56, "structure_from_the_learned_potential": {"lattice_angstrom": [[-1.538, 7.991, 0.0], [-6.152, -5.327, 0.0], [1.014, -1.052, 38.367]], "species": ["Be", "Be", "Be", "Be", "Be", "Be", "Be", "Be", "Be", "Be", "Be", "Be", "Be", "C", "Be", "Be", "Be", "Be", "Be", "Be", "Be", "Be", "C", "C", "C", "C", "C", "C", "C", "Si", "Si", "Si", "Si", "Si", "Si", "Si", "C", "C", "C", "C", "C", "C", "C", "Si", "Si", "Si", "Si", "Si", "Si", "Si", "C", "C", "C", "C", "C", "C", "C", "Si", "Si", "Si", "Si", "Si", "Si", "Si", "C", "C", "C", "C", "C", "C", "C", "Si", "Si", "Si", "Si", "Si", "Si", "Si", "C", "C", "C", "C", "C", "C", "C", "Si", "Si", "Si", "Si", "Si", "Si", "Si", "C", "C", "C", "C", "C", "C", "C", "Si", "Si", "Si", "Si", "Si", "Si", "Si", "C", "C", "C", "C", "C", "C", "C", "Si", "Si", "Si", "Si", "Si", "Si", "Si", "C", "C", "C", "C", "C", "C", "C", "Si", "Si", "Si", "Si", "Si", "Si", "Si", "C", "C", "C", "C", "C", "C", "C", "Si", "Si", "Si", "Si", "Si", "Si", "Si", "Be", "Be", "Be", "C", "C", "C", "C", "C", "C", "C", "Be", "Be", "Be", "Be", "Be", "Be", "Be", "Be", "Be", "Be", "Be", "Be", "Be", "Be", "Be", "Be", "Be", "Be", "Be", "Be", "Be", "Be", "Be", "Be", "Be", "Be", "Be", "Be", "Be", "Be", "Be", "Be", "Be", "Be", "Be", "Be", "Be", "Be", "Be", "Be", "Be", "Be", "Be", "Be", "Be", "Be", "Be", "Be", "Be", "Be", "Be", "Be", "Be", "Be", "Be", "Be", "Be", "Be", "Be", "Be", "Be", "Be", "Be", "Be", "Be", "Be", "Be", "Be", "Be", "Be", "Be", "Be", "Be", "Be", "Be", "Be"], "cartesian_positions_angstrom": [[-2.921, 5.14, -14.063], [-6.93, -0.46, -13.964], [-2.052, 3.145, -13.927], [-4.238, 3.447, -13.892], [-3.569, -2.568, -13.884], [-5.626, 1.447, -13.902], [-2.235, -0.836, -13.884], [-1.639, 6.894, -13.869], [-5.913, -2.411, -13.841], [-1.052, 1.07, -13.825], [-3.283, 1.358, -13.799], [-4.6, -0.62, -13.811], [-6.454, 3.529, -13.764], [-4.523, 0.77, -12.742], [-3.318, 5.877, -12.153], [-1.159, 2.457, -12.136], [-4.877, 2.326, -12.097], [-4.738, -2.853, -12.072], [-0.056, 0.16, -12.077], [-5.896, 0.089, -12.031], [-3.198, -0.014, -12.026], [-3.065, 3.593, -11.417], [-3.096, 5.276, -10.488], [-1.599, 2.702, -10.451], [-4.55, 2.706, -10.421], [-4.643, -2.668, -10.371], [-7.694, 2.663, -10.367], [-6.148, 0.01, -10.344], [-3.052, -0.044, -10.317], [-6.177, -3.549, -9.791], [-6.144, 1.789, -9.793], [-1.525, -0.909, -9.78], [-4.618, -0.895, -9.764], [-1.504, 4.475, -9.773], [-4.664, 4.464, -9.756], [-3.073, 1.719, -9.752], [-6.173, -3.547, -7.887], [-6.139, 1.788, -7.887], [-1.547, 4.44, -7.884], [-4.616, 4.443, -7.875], [-1.528, -0.913, -7.878], [-3.073, 1.772, -7.868], [-4.617, -0.895, -7.861], [-6.161, 3.557, -7.253], [-1.537, 0.874, -7.248], [-1.527, 6.216, -7.248], [-4.615, 0.884, -7.244], [-6.157, -1.777, -7.246], [-3.078, 3.55, -7.247], [-3.076, -1.775, -7.239], [-1.538, 0.883, -5.349], [-3.077, 3.551, -5.351], [-6.155, -1.777, -5.348], [-1.532, 6.214, -5.349], [-3.074, -1.777, -5.344], [-4.613, 0.888, -5.347], [-6.154, 3.554, -5.353], [-6.153, -3.552, -4.728], [-1.538, 4.439, -4.727], [-4.615, -0.889, -4.728], [-6.15, 1.777, -4.728], [-1.535, -0.891, -4.727], [-3.075, 1.774, -4.728], [-4.615, 4.439, -4.727], [-6.152, -3.552, -2.836], [-1.538, 4.44, -2.836], [-4.614, -0.888, -2.836], [-6.152, 1.776, -2.836], [-1.538, -0.888, -2.836], [-3.076, 1.776, -2.836], [-4.614, 4.44, -2.836], [-4.614, -2.664, -2.205], [-6.152, 0.0, -2.205], [-3.076, 0.0, -2.205], [-4.614, 2.664, -2.205], [0.0, 0.0, -2.205], [-1.538, 2.664, -2.205], [-3.076, 5.327, -2.205], [-4.614, -2.664, -0.312], [-6.152, 0.0, -0.312], [-3.076, 0.0, -0.312], [-4.614, 2.664, -0.312], [0.0, 0.0, -0.312], [-1.538, 2.664, -0.312], [-3.076, 5.327, -0.312], [-6.152, -3.552, 0.312], [-1.538, 4.44, 0.312], [-4.614, -0.888, 0.312], [-6.152, 1.776, 0.312], [-1.538, -0.888, 0.312], [-3.076, 1.776, 0.312], [-4.614, 4.44, 0.312], [-6.152, -3.552, 2.199], [-1.538, 4.44, 2.199], [-4.614, -0.888, 2.199], [-6.152, 1.776, 2.199], [-1.538, -0.888, 2.199], [-3.076, 1.776, 2.199], [-4.614, 4.44, 2.199], [-1.538, 0.888, 2.83], [-3.076, 3.552, 2.83], [-6.152, -1.776, 2.83], [-1.538, 6.215, 2.83], [-3.076, -1.776, 2.83], [-4.614, 0.888, 2.83], [-6.152, 3.552, 2.83], [-1.537, 0.89, 4.727], [-3.074, 3.553, 4.731], [-6.152, -1.774, 4.729], [-1.535, 6.215, 4.731], [-3.076, -1.774, 4.73], [-4.613, 0.89, 4.731], [-6.151, 3.552, 4.731], [-6.152, -3.55, 5.343], [-1.536, 4.44, 5.35], [-4.616, -0.886, 5.346], [-6.151, 1.776, 5.35], [-1.535, -0.887, 5.342], [-3.074, 1.777, 5.345], [-4.613, 4.44, 5.346], [-1.532, -0.886, 7.234], [-6.154, -3.546, 7.238], [-4.613, 4.439, 7.243], [-4.618, -0.884, 7.246], [-3.071, 1.773, 7.244], [-6.149, 1.776, 7.254], [-1.537, 4.44, 7.256], [-3.07, -0.008, 7.856], [-4.617, -2.663, 7.857], [-3.08, 5.335, 7.86], [-4.604, 2.662, 7.862], [-6.152, -5.316, 7.863], [-1.537, 2.66, 7.871], [-6.154, 0.002, 7.875], [-3.063, -0.023, 9.753], [-6.151, -5.297, 9.758], [-4.612, -2.663, 9.759], [-3.091, 5.344, 9.765], [-4.596, 2.657, 9.781], [-1.541, 2.654, 9.803], [-6.166, 0.005, 9.816], [-1.595, 4.437, 10.368], [-6.17, 1.83, 10.372], [-4.617, 4.443, 10.375], [-4.588, -0.901, 10.379], [-3.066, 1.718, 10.379], [-1.501, -0.87, 10.428], [-6.131, -3.543, 10.432], [-6.158, 0.036, 11.861], [-4.524, 2.629, 12.149], [-1.604, 2.695, 12.233], [-4.702, 4.363, 12.236], [-6.069, 1.747, 12.267], [-1.524, 4.512, 12.264], [-3.04, 1.609, 12.274], [-1.488, -0.902, 12.284], [-4.697, -0.848, 12.293], [-6.134, -3.419, 12.336], [-4.509, -2.568, 12.406], [-3.237, 5.383, 12.431], [-3.054, -0.278, 12.477], [-6.406, 3.398, 12.856], [-1.186, 0.706, 12.888], [-1.497, 6.528, 12.901], [-6.143, -1.669, 13.122], [-4.728, 0.8, 13.129], [-4.34, 4.174, 13.872], [-1.988, 4.252, 13.883], [-3.056, 2.141, 13.889], [-5.741, -0.129, 15.449], [-1.21, -0.515, 15.444], [-6.688, 1.936, 15.45], [-6.063, -4.034, 15.452], [-4.749, -2.186, 15.467], [-3.458, -0.292, 15.471], [-4.44, 1.713, 15.48], [-0.85, 3.353, 15.479], [-3.124, 3.557, 15.497], [-4.054, 5.631, 15.506], [-1.802, 5.47, 15.572], [-5.418, 3.772, 15.585], [-2.116, 1.471, 15.608], [-5.83, -1.408, 17.306], [-6.771, 0.634, 17.308], [-1.926, 4.113, 17.318], [-3.236, 2.258, 17.33], [-4.526, 0.419, 17.31], [-0.04, 0.015, 17.302], [-2.882, 6.164, 17.304], [-4.183, 4.321, 17.334], [-5.482, 2.466, 17.301], [-0.976, 2.069, 17.304], [-2.284, 0.209, 17.326], [-3.597, -1.626, 17.308], [-4.897, -3.462, 17.317], [-0.867, 3.359, 19.097], [-1.811, 5.41, 19.106], [-3.114, 3.566, 19.101], [-4.416, 1.721, 19.109], [-5.717, -0.124, 19.097], [-1.217, -0.535, 19.108], [-4.059, 5.614, 19.113], [-5.364, 3.769, 19.121], [-6.662, 1.928, 19.108], [-2.168, 1.514, 19.117], [-3.469, -0.33, 19.097], [-4.771, -2.175, 19.105], [-6.073, -4.019, 19.102], [-5.832, -1.425, 20.88], [-6.774, 0.628, 20.888], [-1.931, 4.11, 20.874], [-3.233, 2.263, 20.894], [-4.532, 0.422, 20.88], [-0.033, 0.004, 20.907], [-2.876, 6.161, 20.894], [-4.184, 4.318, 20.894], [-5.478, 2.472, 20.908], [-0.984, 2.049, 20.886], [-2.282, 0.213, 20.891], [-3.588, -1.629, 20.886], [-4.891, -3.476, 20.904], [-0.873, 3.336, 22.638], [-1.798, 5.417, 22.649], [-3.132, 3.579, 22.656], [-4.421, 1.712, 22.698], [-5.716, -0.146, 22.679], [-1.226, -0.52, 22.718], [-4.051, 5.634, 22.699], [-5.358, 3.761, 22.712], [-6.658, 1.92, 22.719], [-2.19, 1.51, 22.698], [-3.469, -0.332, 22.622], [-4.752, -2.177, 22.691], [-6.067, -4.02, 22.693]]}, "structure_relaxed_in_r2scan": {"lattice_angstrom": [[-1.538, 7.991, 0.0], [-6.152, -5.327, 0.0], [1.119, -1.073, 38.352]], "species": ["Be", "Be", "Be", "Be", "Be", "Be", "Be", "Be", "Be", "Be", "Be", "Be", "Be", "C", "Be", "Be", "Be", "Be", "Be", "Be", "Be", "Be", "C", "C", "C", "C", "C", "C", "C", "Si", "Si", "Si", "Si", "Si", "Si", "Si", "C", "C", "C", "C", "C", "C", "C", "Si", "Si", "Si", "Si", "Si", "Si", "Si", "C", "C", "C", "C", "C", "C", "C", "Si", "Si", "Si", "Si", "Si", "Si", "Si", "C", "C", "C", "C", "C", "C", "C", "Si", "Si", "Si", "Si", "Si", "Si", "Si", "C", "C", "C", "C", "C", "C", "C", "Si", "Si", "Si", "Si", "Si", "Si", "Si", "C", "C", "C", "C", "C", "C", "C", "Si", "Si", "Si", "Si", "Si", "Si", "Si", "C", "C", "C", "C", "C", "C", "C", "Si", "Si", "Si", "Si", "Si", "Si", "Si", "C", "C", "C", "C", "C", "C", "C", "Si", "Si", "Si", "Si", "Si", "Si", "Si", "C", "C", "C", "C", "C", "C", "C", "Si", "Si", "Si", "Si", "Si", "Si", "Si", "Be", "Be", "Be", "C", "C", "C", "C", "C", "C", "C", "Be", "Be", "Be", "Be", "Be", "Be", "Be", "Be", "Be", "Be", "Be", "Be", "Be", "Be", "Be", "Be", "Be", "Be", "Be", "Be", "Be", "Be", "Be", "Be", "Be", "Be", "Be", "Be", "Be", "Be", "Be", "Be", "Be", "Be", "Be", "Be", "Be", "Be", "Be", "Be", "Be", "Be", "Be", "Be", "Be", "Be", "Be", "Be", "Be", "Be", "Be", "Be", "Be", "Be", "Be", "Be", "Be", "Be", "Be", "Be", "Be", "Be", "Be", "Be", "Be", "Be", "Be", "Be", "Be", "Be", "Be", "Be", "Be", "Be", "Be", "Be"], "cartesian_positions_angstrom": [[-3.058, 5.147, -14.116], [-7.085, -0.467, -13.912], [-2.213, 3.158, -13.883], [-4.372, 3.459, -13.938], [-3.639, -2.555, -13.881], [-5.737, 1.457, -13.889], [-2.312, -0.827, -13.877], [-1.748, 6.886, -13.868], [-6.026, -2.398, -13.827], [-1.156, 1.068, -13.81], [-3.394, 1.359, -13.834], [-4.688, -0.642, -13.799], [-6.543, 3.554, -13.772], [-4.608, 0.75, -12.769], [-3.075, 5.778, -12.188], [-1.162, 2.556, -12.121], [-4.796, 2.296, -12.116], [-4.806, -2.825, -12.079], [-0.117, 0.102, -12.081], [-5.944, 0.069, -12.031], [-3.278, 0.036, -12.027], [-3.057, 3.562, -11.267], [-3.079, 5.273, -10.482], [-1.597, 2.706, -10.426], [-4.542, 2.701, -10.424], [-4.653, -2.664, -10.382], [-7.698, 2.666, -10.374], [-6.145, 0.017, -10.337], [-3.063, -0.041, -10.331], [-6.178, -3.549, -9.788], [-6.145, 1.793, -9.796], [-1.53, -0.907, -9.791], [-4.621, -0.893, -9.761], [-1.489, 4.485, -9.744], [-4.674, 4.475, -9.768], [-3.075, 1.705, -9.735], [-6.172, -3.546, -7.88], [-6.138, 1.793, -7.885], [-1.546, 4.443, -7.866], [-4.614, 4.444, -7.881], [-1.53, -0.91, -7.881], [-3.073, 1.773, -7.86], [-4.617, -0.894, -7.857], [-6.159, 3.561, -7.256], [-1.537, 0.874, -7.248], [-1.529, 6.222, -7.249], [-4.618, 0.885, -7.244], [-6.155, -1.777, -7.242], [-3.08, 3.552, -7.247], [-3.076, -1.774, -7.244], [-1.538, 0.882, -5.348], [-3.077, 3.552, -5.348], [-6.156, -1.777, -5.345], [-1.533, 6.218, -5.349], [-3.075, -1.777, -5.345], [-4.615, 0.889, -5.345], [-6.153, 3.556, -5.352], [-6.154, -3.552, -4.729], [-1.538, 4.441, -4.729], [-4.615, -0.889, -4.729], [-6.151, 1.778, -4.729], [-1.537, -0.89, -4.728], [-3.076, 1.775, -4.73], [-4.615, 4.44, -4.729], [-6.152, -3.552, -2.836], [-1.538, 4.44, -2.836], [-4.614, -0.888, -2.836], [-6.152, 1.776, -2.836], [-1.538, -0.888, -2.836], [-3.076, 1.776, -2.836], [-4.614, 4.44, -2.836], [-4.614, -2.664, -2.205], [-6.152, 0.0, -2.205], [-3.076, 0.0, -2.205], [-4.614, 2.664, -2.205], [0.0, 0.0, -2.205], [-1.538, 2.664, -2.205], [-3.076, 5.327, -2.205], [-4.614, -2.664, -0.312], [-6.152, 0.0, -0.312], [-3.076, 0.0, -0.312], [-4.614, 2.664, -0.312], [0.0, 0.0, -0.312], [-1.538, 2.664, -0.312], [-3.076, 5.327, -0.312], [-6.152, -3.552, 0.312], [-1.538, 4.44, 0.312], [-4.614, -0.888, 0.312], [-6.152, 1.776, 0.312], [-1.538, -0.888, 0.312], [-3.076, 1.776, 0.312], [-4.614, 4.44, 0.312], [-6.152, -3.552, 2.199], [-1.538, 4.44, 2.199], [-4.614, -0.888, 2.199], [-6.152, 1.776, 2.199], [-1.538, -0.888, 2.199], [-3.076, 1.776, 2.199], [-4.614, 4.44, 2.199], [-1.538, 0.888, 2.83], [-3.076, 3.552, 2.83], [-6.152, -1.776, 2.83], [-1.538, 6.215, 2.83], [-3.076, -1.776, 2.83], [-4.614, 0.888, 2.83], [-6.152, 3.552, 2.83], [-1.536, 0.89, 4.726], [-3.075, 3.554, 4.73], [-6.152, -1.772, 4.728], [-1.536, 6.216, 4.73], [-3.076, -1.772, 4.731], [-4.612, 0.89, 4.729], [-6.151, 3.552, 4.729], [-6.151, -3.548, 5.345], [-1.537, 4.441, 5.351], [-4.616, -0.884, 5.35], [-6.15, 1.776, 5.35], [-1.535, -0.884, 5.347], [-3.073, 1.777, 5.346], [-4.614, 4.442, 5.346], [-1.532, -0.883, 7.237], [-6.151, -3.544, 7.235], [-4.615, 4.444, 7.238], [-4.617, -0.88, 7.247], [-3.072, 1.773, 7.238], [-6.148, 1.777, 7.246], [-1.536, 4.442, 7.25], [-3.069, -0.003, 7.867], [-4.615, -2.658, 7.864], [-3.078, 5.336, 7.862], [-4.605, 2.665, 7.86], [-6.147, -5.314, 7.868], [-1.537, 2.661, 7.866], [-6.155, 0.006, 7.88], [-3.061, -0.015, 9.759], [-6.141, -5.296, 9.754], [-4.613, -2.658, 9.757], [-3.085, 5.343, 9.754], [-4.597, 2.662, 9.758], [-1.539, 2.653, 9.771], [-6.167, 0.008, 9.803], [-1.594, 4.425, 10.376], [-6.16, 1.834, 10.389], [-4.615, 4.444, 10.386], [-4.592, -0.893, 10.391], [-3.067, 1.737, 10.394], [-1.494, -0.869, 10.432], [-6.136, -3.539, 10.438], [-6.178, 0.044, 11.921], [-4.519, 2.648, 12.28], [-1.606, 2.684, 12.332], [-4.676, 4.379, 12.232], [-6.064, 1.754, 12.283], [-1.524, 4.485, 12.25], [-3.042, 1.623, 12.272], [-1.482, -0.905, 12.275], [-4.696, -0.843, 12.298], [-6.137, -3.421, 12.335], [-4.496, -2.575, 12.433], [-3.194, 5.372, 12.432], [-3.045, -0.262, 12.486], [-6.462, 3.379, 12.906], [-1.15, 0.679, 12.913], [-1.497, 6.608, 12.974], [-6.129, -1.681, 13.11], [-4.725, 0.783, 13.145], [-4.399, 4.255, 13.875], [-1.974, 4.282, 13.875], [-3.04, 2.108, 13.894], [-5.755, -0.156, 15.412], [-1.22, -0.539, 15.423], [-6.7, 1.908, 15.439], [-6.066, -4.072, 15.446], [-4.742, -2.221, 15.407], [-3.476, -0.331, 15.431], [-4.456, 1.675, 15.432], [-0.858, 3.318, 15.419], [-3.142, 3.534, 15.473], [-4.064, 5.619, 15.501], [-1.808, 5.455, 15.554], [-5.428, 3.741, 15.57], [-2.126, 1.434, 15.595], [-5.834, -1.427, 17.264], [-6.773, 0.614, 17.281], [-1.924, 4.098, 17.295], [-3.243, 2.244, 17.311], [-4.527, 0.408, 17.27], [-0.042, -0.001, 17.282], [-2.88, 6.15, 17.282], [-4.184, 4.31, 17.309], [-5.488, 2.45, 17.275], [-0.984, 2.045, 17.279], [-2.297, 0.19, 17.294], [-3.606, -1.644, 17.286], [-4.895, -3.475, 17.287], [-0.875, 3.338, 19.065], [-1.821, 5.392, 19.081], [-3.123, 3.549, 19.068], [-4.425, 1.701, 19.075], [-5.73, -0.147, 19.07], [-1.233, -0.553, 19.073], [-4.072, 5.596, 19.092], [-5.373, 3.75, 19.097], [-6.677, 1.904, 19.075], [-2.178, 1.49, 19.096], [-3.482, -0.348, 19.064], [-4.772, -2.194, 19.076], [-6.08, -4.045, 19.078], [-5.836, -1.437, 20.866], [-6.779, 0.612, 20.865], [-1.927, 4.095, 20.843], [-3.244, 2.249, 20.866], [-4.538, 0.408, 20.856], [-0.033, -0.01, 20.886], [-2.874, 6.144, 20.868], [-4.182, 4.307, 20.866], [-5.49, 2.457, 20.876], [-0.989, 2.039, 20.869], [-2.286, 0.201, 20.867], [-3.589, -1.647, 20.868], [-4.892, -3.487, 20.886], [-0.877, 3.312, 22.621], [-1.806, 5.402, 22.62], [-3.151, 3.562, 22.614], [-4.436, 1.676, 22.672], [-5.719, -0.176, 22.667], [-1.24, -0.534, 22.695], [-4.057, 5.619, 22.68], [-5.365, 3.75, 22.688], [-6.67, 1.9, 22.692], [-2.204, 1.491, 22.683], [-3.481, -0.343, 22.604], [-4.752, -2.19, 22.683], [-6.073, -4.037, 22.682]]}}, {"contact_face": "(0001)", "contact_strains_percent": [-0.3, -0.3], "area_angstrom2": 57.4, "formula": "C64Be98Si56", "electron_barrier_eV": 1.01, "hole_barrier_eV": 2.13, "interface_energy_J_per_m2": 2.15, "rough_electron_barrier_at_the_opposite_face_eV": 3.19, "k_mesh": [4, 4, 1], "largest_force_eV_per_angstrom": 0.059, "relaxation_settled": true, "thickest_mixed_layer_angstrom": 0.8, "contact_atoms": 98, "contact_atoms_over_3.6_angstrom_from_the_semiconductors": 58, "structure_from_the_learned_potential": {"lattice_angstrom": [[-1.538, 7.991, 0.0], [-6.152, -5.327, 0.0], [0.478, -1.645, 35.733]], "species": ["Be", "Be", "Be", "Be", "Be", "Be", "Be", "Be", "Be", "Be", "Be", "Be", "Be", "C", "Be", "Be", "Be", "Be", "Be", "Be", "Be", "C", "C", "C", "C", "C", "C", "C", "Si", "Si", "Si", "Si", "Si", "Si", "Si", "C", "C", "C", "C", "C", "C", "C", "Si", "Si", "Si", "Si", "Si", "Si", "Si", "C", "C", "C", "C", "C", "C", "C", "Si", "Si", "Si", "Si", "Si", "Si", "Si", "C", "C", "C", "C", "C", "C", "C", "Si", "Si", "Si", "Si", "Si", "Si", "Si", "C", "C", "C", "C", "C", "C", "C", "Si", "Si", "Si", "Si", "Si", "Si", "Si", "C", "C", "C", "C", "C", "C", "C", "Si", "Si", "Si", "Si", "Si", "Si", "Si", "C", "C", "C", "C", "C", "C", "C", "Si", "Si", "Si", "Si", "Si", "Si", "Si", "C", "C", "C", "C", "C", "C", "C", "Si", "Si", "Si", "Si", "Si", "Si", "Si", "Be", "Be", "Be", "C", "C", "C", "C", "C", "C", "Be", "Be", "Be", "C", "Be", "Be", "Be", "Be", "Be", "Be", "Be", "Be", "Be", "Be", "Be", "Be", "Be", "Be", "Be", "Be", "Be", "Be", "Be", "Be", "Be", "Be", "Be", "Be", "Be", "Be", "Be", "Be", "Be", "Be", "Be", "Be", "Be", "Be", "Be", "Be", "Be", "Be", "Be", "Be", "Be", "Be", "Be", "Be", "Be", "Be", "Be", "Be", "Be", "Be", "Be", "Be", "Be", "Be", "Be", "Be", "Be", "Be", "Be", "Be", "Be", "Be", "Be", "Be", "Be", "Be", "Be", "Be", "Be", "Be", "Be", "Be"], "cartesian_positions_angstrom": [[-2.618, 0.168, -14.075], [-4.72, -3.15, -14.078], [-6.542, 0.331, -14.071], [-2.341, 4.644, -13.963], [-2.517, 2.364, -13.964], [-4.405, 3.654, -13.961], [-6.535, -1.908, -13.882], [-6.405, 2.573, -13.879], [-0.577, 1.176, -13.872], [-4.56, 1.283, -13.884], [-2.284, 6.92, -13.874], [-2.786, -2.026, -13.88], [-4.626, -0.883, -13.822], [-3.086, 3.552, -12.806], [-4.692, -2.433, -12.11], [-3.243, -0.199, -12.108], [-5.911, -0.053, -12.108], [-0.001, -0.013, -12.043], [-3.077, 5.083, -12.008], [-1.765, 2.778, -12.009], [-4.411, 2.791, -12.008], [-4.618, -2.657, -10.405], [-3.085, -0.007, -10.404], [-6.147, -0.004, -10.404], [-7.693, 2.662, -10.383], [-1.53, 2.653, -10.344], [-4.63, 2.656, -10.342], [-3.077, 5.34, -10.342], [-6.149, -3.551, -9.802], [-6.155, 1.768, -9.799], [-1.546, -0.886, -9.8], [-4.617, -0.89, -9.784], [-1.534, 4.439, -9.789], [-3.082, 1.767, -9.788], [-4.621, 4.443, -9.787], [-4.616, -0.89, -7.872], [-6.146, -3.556, -7.88], [-6.159, 1.767, -7.878], [-1.542, -0.882, -7.878], [-3.078, 1.768, -7.871], [-1.535, 4.439, -7.872], [-4.62, 4.441, -7.87], [-3.077, 3.549, -7.262], [-6.153, 3.545, -7.256], [-6.152, -1.781, -7.255], [-3.075, -1.775, -7.254], [-4.618, 0.886, -7.254], [-1.543, 6.214, -7.256], [-1.536, 0.888, -7.256], [-1.536, 0.888, -5.347], [-3.076, 3.551, -5.351], [-6.151, -1.778, -5.346], [-1.539, 6.215, -5.347], [-3.076, -1.776, -5.346], [-4.615, 0.887, -5.346], [-6.151, 3.55, -5.348], [-6.151, -3.554, -4.733], [-1.539, 4.438, -4.735], [-4.614, -0.889, -4.733], [-6.153, 1.775, -4.733], [-1.538, -0.888, -4.733], [-3.075, 1.776, -4.735], [-4.614, 4.438, -4.735], [-6.152, -3.552, -2.836], [-1.538, 4.44, -2.836], [-4.614, -0.888, -2.836], [-6.152, 1.776, -2.836], [-1.538, -0.888, -2.836], [-3.076, 1.776, -2.836], [-4.614, 4.44, -2.836], [-4.614, -2.664, -2.205], [-6.152, 0.0, -2.205], [-3.076, 0.0, -2.205], [-4.614, 2.664, -2.205], [0.0, 0.0, -2.205], [-1.538, 2.664, -2.205], [-3.076, 5.327, -2.205], [-4.614, -2.664, -0.312], [-6.152, 0.0, -0.312], [-3.076, 0.0, -0.312], [-4.614, 2.664, -0.312], [0.0, 0.0, -0.312], [-1.538, 2.664, -0.312], [-3.076, 5.327, -0.312], [-6.152, -3.552, 0.312], [-1.538, 4.44, 0.312], [-4.614, -0.888, 0.312], [-6.152, 1.776, 0.312], [-1.538, -0.888, 0.312], [-3.076, 1.776, 0.312], [-4.614, 4.44, 0.312], [-6.152, -3.552, 2.199], [-1.538, 4.44, 2.199], [-4.614, -0.888, 2.199], [-6.152, 1.776, 2.199], [-1.538, -0.888, 2.199], [-3.076, 1.776, 2.199], [-4.614, 4.44, 2.199], [-1.538, 0.888, 2.83], [-3.076, 3.552, 2.83], [-6.152, -1.776, 2.83], [-1.538, 6.215, 2.83], [-3.076, -1.776, 2.83], [-4.614, 0.888, 2.83], [-6.152, 3.552, 2.83], [-1.541, 0.888, 4.724], [-3.072, 3.55, 4.726], [-6.151, -1.77, 4.724], [-1.537, 6.221, 4.726], [-3.079, -1.776, 4.727], [-4.614, 0.89, 4.735], [-6.148, 3.551, 4.724], [-6.151, -3.55, 5.332], [-1.537, 4.447, 5.347], [-4.615, -0.886, 5.36], [-6.151, 1.778, 5.36], [-1.543, -0.888, 5.347], [-3.075, 1.776, 5.36], [-4.609, 4.437, 5.346], [-6.151, -3.551, 7.211], [-1.534, 4.454, 7.235], [-1.551, -0.891, 7.235], [-4.603, 4.431, 7.234], [-3.07, 1.775, 7.264], [-4.618, -0.891, 7.264], [-6.152, 1.782, 7.264], [-4.608, -2.693, 7.858], [-1.514, 2.684, 7.857], [-0.028, 0.011, 7.858], [-3.076, 5.328, 7.875], [-6.152, 0.009, 7.897], [-4.606, 2.662, 7.896], [-3.082, -0.004, 7.896], [-6.05, -1.756, 9.81], [-1.606, 0.969, 9.81], [-6.186, 3.453, 9.811], [-1.463, 2.714, 9.797], [-4.607, -2.752, 9.798], [-0.08, 0.04, 9.8], [-4.607, 2.729, 9.833], [-3.022, -0.036, 9.834], [-6.211, -0.026, 9.836], [-3.047, 3.499, 9.871], [-3.136, -1.774, 9.873], [-1.51, 6.266, 9.874], [-3.076, 5.328, 9.85], [-3.54, 1.517, 10.651], [-4.607, -0.353, 10.652], [-5.695, 1.505, 10.657], [-4.648, 4.406, 10.724], [-1.488, 4.423, 10.725], [-1.547, -0.834, 10.725], [-6.149, -3.549, 10.743], [-4.61, 0.89, 12.706], [-6.635, -0.143, 12.744], [-4.492, 3.159, 12.747], [-2.704, -0.348, 12.748], [-0.594, 2.952, 12.759], [-4.832, -3.621, 12.76], [-0.715, 0.673, 12.763], [-4.39, 5.385, 12.836], [-2.364, 6.441, 12.836], [-2.464, 4.16, 12.839], [-2.6, 1.908, 12.848], [-4.734, -1.361, 12.854], [-6.498, 2.12, 12.855], [-5.911, 0.94, 14.602], [-6.046, -1.3, 14.6], [-6.153, -3.553, 14.635], [-1.657, 7.518, 14.601], [-1.773, 5.264, 14.625], [-1.887, 3.001, 14.595], [-2.006, 0.74, 14.599], [-2.138, -1.505, 14.622], [-3.782, 4.227, 14.625], [-3.922, 1.982, 14.595], [-4.013, -0.262, 14.6], [-4.146, -2.532, 14.6], [-5.794, 3.219, 14.601], [-6.625, -0.138, 16.4], [-0.594, 2.934, 16.401], [-0.712, 0.678, 16.407], [-2.366, 6.416, 16.406], [-2.487, 4.165, 16.412], [-2.604, 1.91, 16.388], [-2.727, -0.342, 16.398], [-4.379, 5.396, 16.407], [-4.498, 3.137, 16.398], [-4.618, 0.886, 16.397], [-4.736, -1.371, 16.404], [-4.85, -3.622, 16.402], [-6.509, 2.116, 16.404], [-5.919, 0.949, 18.197], [-6.042, -1.303, 18.183], [-6.155, -3.559, 18.195], [-1.656, 7.512, 18.2], [-1.782, 5.258, 18.203], [-1.897, 3.004, 18.177], [-2.012, 0.748, 18.178], [-2.133, -1.501, 18.185], [-3.786, 4.234, 18.195], [-3.91, 1.976, 18.173], [-4.03, -0.274, 18.19], [-4.144, -2.53, 18.204], [-5.797, 3.204, 18.183], [-6.639, -0.142, 19.987], [-0.607, 2.9, 19.979], [-0.704, 0.675, 20.012], [-2.37, 6.424, 19.99], [-2.492, 4.174, 20.014], [-2.609, 1.909, 19.899], [-2.752, -0.319, 19.978], [-4.393, 5.396, 19.978], [-4.467, 3.147, 19.978], [-4.629, 0.878, 20.01], [-4.736, -1.381, 19.978], [-4.846, -3.615, 19.977], [-6.506, 2.109, 19.987]]}, "structure_relaxed_in_r2scan": {"lattice_angstrom": [[-1.538, 7.991, 0.0], [-6.152, -5.327, 0.0], [0.485, -1.653, 35.743]], "species": ["Be", "Be", "Be", "Be", "Be", "Be", "Be", "Be", "Be", "Be", "Be", "Be", "Be", "C", "Be", "Be", "Be", "Be", "Be", "Be", "Be", "C", "C", "C", "C", "C", "C", "C", "Si", "Si", "Si", "Si", "Si", "Si", "Si", "C", "C", "C", "C", "C", "C", "C", "Si", "Si", "Si", "Si", "Si", "Si", "Si", "C", "C", "C", "C", "C", "C", "C", "Si", "Si", "Si", "Si", "Si", "Si", "Si", "C", "C", "C", "C", "C", "C", "C", "Si", "Si", "Si", "Si", "Si", "Si", "Si", "C", "C", "C", "C", "C", "C", "C", "Si", "Si", "Si", "Si", "Si", "Si", "Si", "C", "C", "C", "C", "C", "C", "C", "Si", "Si", "Si", "Si", "Si", "Si", "Si", "C", "C", "C", "C", "C", "C", "C", "Si", "Si", "Si", "Si", "Si", "Si", "Si", "C", "C", "C", "C", "C", "C", "C", "Si", "Si", "Si", "Si", "Si", "Si", "Si", "Be", "Be", "Be", "C", "C", "C", "C", "C", "C", "Be", "Be", "Be", "C", "Be", "Be", "Be", "Be", "Be", "Be", "Be", "Be", "Be", "Be", "Be", "Be", "Be", "Be", "Be", "Be", "Be", "Be", "Be", "Be", "Be", "Be", "Be", "Be", "Be", "Be", "Be", "Be", "Be", "Be", "Be", "Be", "Be", "Be", "Be", "Be", "Be", "Be", "Be", "Be", "Be", "Be", "Be", "Be", "Be", "Be", "Be", "Be", "Be", "Be", "Be", "Be", "Be", "Be", "Be", "Be", "Be", "Be", "Be", "Be", "Be", "Be", "Be", "Be", "Be", "Be", "Be", "Be", "Be", "Be", "Be", "Be"], "cartesian_positions_angstrom": [[-2.62, 0.161, -14.063], [-4.708, -3.136, -14.063], [-6.524, 0.33, -14.058], [-2.308, 4.646, -13.927], [-2.511, 2.334, -13.934], [-4.43, 3.674, -13.92], [-6.511, -1.921, -13.894], [-6.399, 2.586, -13.877], [-0.574, 1.191, -13.883], [-4.566, 1.275, -13.896], [-2.281, 6.928, -13.871], [-2.786, -2.01, -13.881], [-4.629, -0.882, -13.841], [-3.085, 3.55, -12.82], [-4.656, -2.49, -12.082], [-3.202, -0.164, -12.08], [-5.957, -0.057, -12.078], [0.0, 0.034, -12.032], [-3.145, 5.028, -11.98], [-1.76, 2.853, -11.996], [-4.344, 2.761, -11.986], [-4.612, -2.66, -10.398], [-3.083, -0.003, -10.399], [-6.15, -0.007, -10.399], [-7.691, 2.663, -10.381], [-1.53, 2.662, -10.344], [-4.622, 2.653, -10.338], [-3.082, 5.336, -10.336], [-6.15, -3.548, -9.789], [-6.153, 1.768, -9.789], [-1.544, -0.886, -9.788], [-4.615, -0.89, -9.776], [-1.535, 4.44, -9.768], [-3.074, 1.769, -9.77], [-4.621, 4.438, -9.766], [-4.615, -0.89, -7.873], [-6.147, -3.554, -7.877], [-6.157, 1.769, -7.877], [-1.54, -0.883, -7.876], [-3.076, 1.769, -7.866], [-1.535, 4.442, -7.866], [-4.62, 4.439, -7.864], [-3.076, 3.55, -7.255], [-6.155, 3.546, -7.253], [-6.15, -1.78, -7.253], [-3.075, -1.774, -7.253], [-4.618, 0.886, -7.254], [-1.542, 6.218, -7.252], [-1.535, 0.887, -7.252], [-1.537, 0.888, -5.345], [-3.076, 3.551, -5.348], [-6.151, -1.777, -5.346], [-1.54, 6.216, -5.345], [-3.076, -1.776, -5.346], [-4.615, 0.887, -5.347], [-6.153, 3.549, -5.345], [-6.152, -3.553, -4.734], [-1.538, 4.439, -4.736], [-4.614, -0.888, -4.735], [-6.153, 1.774, -4.734], [-1.538, -0.888, -4.734], [-3.076, 1.775, -4.736], [-4.614, 4.438, -4.736], [-6.152, -3.552, -2.836], [-1.538, 4.44, -2.836], [-4.614, -0.888, -2.836], [-6.152, 1.776, -2.836], [-1.538, -0.888, -2.836], [-3.076, 1.776, -2.836], [-4.614, 4.44, -2.836], [-4.614, -2.664, -2.205], [-6.152, 0.0, -2.205], [-3.076, 0.0, -2.205], [-4.614, 2.664, -2.205], [0.0, 0.0, -2.205], [-1.538, 2.664, -2.205], [-3.076, 5.327, -2.205], [-4.614, -2.664, -0.312], [-6.152, 0.0, -0.312], [-3.076, 0.0, -0.312], [-4.614, 2.664, -0.312], [0.0, 0.0, -0.312], [-1.538, 2.664, -0.312], [-3.076, 5.327, -0.312], [-6.152, -3.552, 0.312], [-1.538, 4.44, 0.312], [-4.614, -0.888, 0.312], [-6.152, 1.776, 0.312], [-1.538, -0.888, 0.312], [-3.076, 1.776, 0.312], [-4.614, 4.44, 0.312], [-6.152, -3.552, 2.199], [-1.538, 4.44, 2.199], [-4.614, -0.888, 2.199], [-6.152, 1.776, 2.199], [-1.538, -0.888, 2.199], [-3.076, 1.776, 2.199], [-4.614, 4.44, 2.199], [-1.538, 0.888, 2.83], [-3.076, 3.552, 2.83], [-6.152, -1.776, 2.83], [-1.538, 6.215, 2.83], [-3.076, -1.776, 2.83], [-4.614, 0.888, 2.83], [-6.152, 3.552, 2.83], [-1.543, 0.887, 4.732], [-3.074, 3.55, 4.734], [-6.154, -1.772, 4.732], [-1.54, 6.22, 4.734], [-3.082, -1.777, 4.733], [-4.616, 0.888, 4.744], [-6.152, 3.55, 4.733], [-6.155, -3.551, 5.331], [-1.54, 4.446, 5.346], [-4.618, -0.889, 5.357], [-6.155, 1.778, 5.358], [-1.546, -0.89, 5.344], [-3.076, 1.775, 5.357], [-4.611, 4.437, 5.345], [-6.158, -3.55, 7.215], [-1.538, 4.457, 7.242], [-1.56, -0.892, 7.238], [-4.606, 4.429, 7.239], [-3.073, 1.775, 7.267], [-4.624, -0.895, 7.267], [-6.161, 1.784, 7.268], [-4.613, -2.699, 7.858], [-1.519, 2.688, 7.86], [-0.041, 0.012, 7.858], [-3.082, 5.33, 7.884], [-6.154, 0.012, 7.904], [-4.611, 2.658, 7.9], [-3.093, -0.005, 7.9], [-6.05, -1.752, 9.821], [-1.621, 0.967, 9.807], [-6.196, 3.44, 9.808], [-1.474, 2.714, 9.796], [-4.618, -2.763, 9.788], [-0.096, 0.043, 9.787], [-4.615, 2.718, 9.827], [-3.04, -0.036, 9.829], [-6.208, -0.021, 9.832], [-3.058, 3.503, 9.894], [-3.151, -1.777, 9.896], [-1.511, 6.271, 9.9], [-3.084, 5.332, 9.852], [-3.541, 1.513, 10.627], [-4.62, -0.357, 10.651], [-5.696, 1.51, 10.643], [-4.68, 4.395, 10.718], [-1.496, 4.423, 10.721], [-1.56, -0.835, 10.708], [-6.158, -3.557, 10.708], [-4.6, 0.893, 12.694], [-6.631, -0.142, 12.74], [-4.481, 3.172, 12.741], [-2.692, -0.363, 12.743], [-0.576, 2.938, 12.745], [-4.836, -3.626, 12.75], [-0.701, 0.688, 12.75], [-4.378, 5.386, 12.793], [-2.351, 6.436, 12.786], [-2.462, 4.16, 12.821], [-2.598, 1.91, 12.802], [-4.724, -1.358, 12.804], [-6.491, 2.11, 12.805], [-5.908, 0.935, 14.58], [-6.029, -1.311, 14.583], [-6.14, -3.563, 14.617], [-1.642, 7.505, 14.575], [-1.761, 5.25, 14.602], [-1.874, 2.991, 14.576], [-2.0, 0.725, 14.58], [-2.124, -1.512, 14.604], [-3.778, 4.215, 14.604], [-3.909, 1.975, 14.581], [-4.003, -0.282, 14.579], [-4.139, -2.544, 14.573], [-5.789, 3.206, 14.584], [-6.62, -0.136, 16.38], [-0.586, 2.939, 16.384], [-0.706, 0.682, 16.388], [-2.357, 6.421, 16.383], [-2.487, 4.167, 16.406], [-2.6, 1.914, 16.373], [-2.719, -0.34, 16.378], [-4.375, 5.394, 16.39], [-4.493, 3.142, 16.376], [-4.615, 0.889, 16.38], [-4.726, -1.366, 16.393], [-4.846, -3.621, 16.388], [-6.503, 2.12, 16.388], [-5.911, 0.945, 18.187], [-6.026, -1.31, 18.175], [-6.138, -3.571, 18.193], [-1.644, 7.508, 18.18], [-1.772, 5.255, 18.192], [-1.878, 2.997, 18.174], [-1.998, 0.738, 18.177], [-2.118, -1.508, 18.18], [-3.779, 4.227, 18.192], [-3.903, 1.974, 18.182], [-4.019, -0.283, 18.182], [-4.136, -2.537, 18.191], [-5.786, 3.197, 18.181], [-6.615, -0.132, 19.982], [-0.591, 2.902, 19.979], [-0.703, 0.677, 20.011], [-2.349, 6.434, 19.986], [-2.484, 4.175, 20.024], [-2.594, 1.909, 19.922], [-2.745, -0.307, 19.979], [-4.378, 5.401, 19.982], [-4.455, 3.154, 19.977], [-4.619, 0.898, 20.011], [-4.725, -1.379, 19.987], [-4.826, -3.617, 19.983], [-6.502, 2.125, 19.986]]}}, {"contact_face": "(0001)", "contact_strains_percent": [2.7, 2.7], "area_angstrom2": 32.8, "formula": "C35Be55Si32", "electron_barrier_eV": 1.14, "hole_barrier_eV": 1.99, "interface_energy_J_per_m2": 1.98, "rough_electron_barrier_at_the_opposite_face_eV": 1.45, "k_mesh": [6, 6, 1], "largest_force_eV_per_angstrom": 0.056, "relaxation_settled": true, "thickest_mixed_layer_angstrom": 0.6, "contact_atoms": 55, "contact_atoms_over_3.6_angstrom_from_the_semiconductors": 32, "structure_from_the_learned_potential": {"lattice_angstrom": [[6.152, 0.0, 0.0], [-3.076, 5.327, 0.0], [-3.524, 1.268, 35.231]], "species": ["Be", "Be", "Be", "Be", "Be", "Be", "Be", "Be", "Be", "Be", "Be", "Be", "C", "C", "C", "C", "Si", "Si", "Si", "Si", "C", "C", "C", "C", "Si", "Si", "Si", "Si", "C", "C", "C", "C", "Si", "Si", "Si", "Si", "C", "C", "C", "C", "Si", "Si", "Si", "Si", "C", "C", "C", "C", "Si", "Si", "Si", "Si", "C", "C", "C", "C", "Si", "Si", "Si", "Si", "C", "C", "C", "C", "Si", "Si", "Si", "Si", "C", "C", "C", "C", "Si", "Si", "Si", "Si", "Be", "C", "C", "C", "Be", "Be", "Be", "Be", "Be", "Be", "Be", "Be", "Be", "Be", "Be", "Be", "Be", "Be", "Be", "Be", "Be", "Be", "Be", "Be", "Be", "Be", "Be", "Be", "Be", "Be", "Be", "Be", "Be", "Be", "Be", "Be", "Be", "Be", "Be", "Be", "Be", "Be", "Be", "Be", "Be", "Be"], "cartesian_positions_angstrom": [[0.77, 5.193, -13.826], [-0.279, 0.738, -13.821], [4.108, 2.052, -13.822], [0.229, 2.978, -13.762], [2.459, 3.632, -13.763], [1.914, 1.376, -13.764], [-1.544, 4.439, -13.744], [-0.468, 5.203, -12.101], [-1.417, 3.123, -12.101], [-2.742, 4.983, -12.099], [1.533, 2.661, -12.028], [4.611, 0.886, -11.584], [3.126, 0.04, -10.422], [6.087, 0.022, -10.421], [4.622, 2.595, -10.421], [1.536, 2.662, -10.333], [-1.54, 4.437, -9.862], [1.529, 4.411, -9.738], [3.054, 1.793, -9.738], [0.025, 1.781, -9.738], [-1.538, 4.438, -7.932], [1.533, 4.442, -7.861], [-0.003, 1.769, -7.862], [3.08, 1.774, -7.861], [-0.007, 3.55, -7.248], [1.539, 0.879, -7.248], [3.08, 3.555, -7.25], [4.613, 0.886, -7.229], [-0.004, 3.552, -5.352], [1.539, 0.883, -5.352], [3.079, 3.554, -5.354], [4.614, 0.887, -5.341], [1.538, 4.438, -4.725], [3.076, 1.776, -4.725], [-1.538, 4.438, -4.722], [0.0, 1.775, -4.725], [1.538, 4.44, -2.836], [3.076, 1.776, -2.836], [-1.538, 4.44, -2.836], [0.0, 1.776, -2.836], [0.0, 0.0, -2.205], [-1.538, 2.664, -2.205], [3.076, 0.0, -2.205], [1.538, 2.664, -2.205], [0.0, 0.0, -0.312], [-1.538, 2.664, -0.312], [3.076, 0.0, -0.312], [1.538, 2.664, -0.312], [1.538, 4.44, 0.312], [3.076, 1.776, 0.312], [-1.538, 4.44, 0.312], [0.0, 1.776, 0.312], [1.538, 4.44, 2.199], [3.076, 1.776, 2.199], [-1.538, 4.44, 2.199], [0.0, 1.776, 2.199], [0.0, 3.552, 2.83], [1.538, 0.888, 2.83], [3.076, 3.552, 2.83], [4.614, 0.888, 2.83], [0.004, 3.552, 4.729], [1.539, 0.889, 4.741], [3.075, 3.556, 4.729], [4.612, 0.886, 4.729], [1.538, 4.44, 5.352], [3.084, 1.785, 5.346], [-1.534, 4.431, 5.345], [-0.01, 1.779, 5.345], [-1.527, 4.423, 7.236], [-0.02, 1.777, 7.235], [3.088, 1.796, 7.237], [1.538, 4.441, 7.26], [4.615, 2.666, 7.99], [0.055, 0.018, 7.838], [1.526, 2.607, 7.839], [3.032, 0.042, 7.839], [1.534, 4.441, 9.156], [1.492, 2.726, 9.695], [3.04, 5.26, 9.695], [0.071, 5.336, 9.696], [0.317, 1.525, 10.34], [-1.484, 4.854, 10.355], [2.682, 1.62, 10.364], [2.705, 3.762, 10.633], [0.362, 3.766, 10.635], [4.611, 0.464, 10.638], [4.611, 2.665, 10.745], [1.128, 2.151, 12.52], [-2.435, 5.231, 12.528], [2.825, 0.604, 12.528], [3.288, 2.852, 12.511], [-0.716, 3.71, 12.512], [5.102, 1.424, 12.513], [1.534, 4.438, 12.548], [2.846, 4.184, 14.307], [-1.117, 4.952, 14.312], [0.224, 1.146, 14.309], [4.606, 2.663, 14.288], [4.167, 0.378, 14.307], [2.408, 1.889, 14.31], [0.652, 3.425, 14.306], [3.286, 2.915, 16.086], [-0.668, 3.675, 16.086], [-2.429, 5.2, 16.092], [5.045, 1.391, 16.087], [1.528, 4.437, 16.1], [2.849, 0.628, 16.094], [1.093, 2.156, 16.091], [2.846, 4.184, 17.87], [-1.107, 4.942, 17.87], [0.207, 1.136, 17.874], [4.601, 2.66, 17.864], [4.164, 0.378, 17.878], [2.408, 1.901, 17.874], [0.646, 3.424, 17.873], [3.278, 2.926, 19.656], [-0.678, 3.663, 19.656], [-2.416, 5.196, 19.656], [5.038, 1.387, 19.659], [1.523, 4.44, 19.661], [2.849, 0.631, 19.661], [1.087, 2.153, 19.64]]}, "structure_relaxed_in_r2scan": {"lattice_angstrom": [[6.152, 0.0, 0.0], [-3.076, 5.327, 0.0], [-3.516, 1.265, 35.244]], "species": ["Be", "Be", "Be", "Be", "Be", "Be", "Be", "Be", "Be", "Be", "Be", "Be", "C", "C", "C", "C", "Si", "Si", "Si", "Si", "C", "C", "C", "C", "Si", "Si", "Si", "Si", "C", "C", "C", "C", "Si", "Si", "Si", "Si", "C", "C", "C", "C", "Si", "Si", "Si", "Si", "C", "C", "C", "C", "Si", "Si", "Si", "Si", "C", "C", "C", "C", "Si", "Si", "Si", "Si", "C", "C", "C", "C", "Si", "Si", "Si", "Si", "C", "C", "C", "C", "Si", "Si", "Si", "Si", "Be", "C", "C", "C", "Be", "Be", "Be", "Be", "Be", "Be", "Be", "Be", "Be", "Be", "Be", "Be", "Be", "Be", "Be", "Be", "Be", "Be", "Be", "Be", "Be", "Be", "Be", "Be", "Be", "Be", "Be", "Be", "Be", "Be", "Be", "Be", "Be", "Be", "Be", "Be", "Be", "Be", "Be", "Be", "Be", "Be"], "cartesian_positions_angstrom": [[0.781, 5.187, -13.808], [-0.283, 0.755, -13.801], [4.094, 2.047, -13.804], [0.215, 2.986, -13.766], [2.468, 3.642, -13.766], [1.914, 1.363, -13.772], [-1.541, 4.443, -13.74], [-0.505, 5.229, -12.091], [-1.386, 3.154, -12.089], [-2.73, 4.954, -12.091], [1.537, 2.647, -12.045], [4.619, 0.884, -11.531], [3.122, 0.041, -10.418], [6.092, 0.019, -10.416], [4.625, 2.602, -10.416], [1.537, 2.662, -10.348], [-1.539, 4.44, -9.855], [1.528, 4.406, -9.74], [3.052, 1.799, -9.739], [0.032, 1.783, -9.738], [-1.538, 4.438, -7.919], [1.533, 4.442, -7.862], [-0.001, 1.77, -7.861], [3.081, 1.778, -7.861], [-0.007, 3.552, -7.247], [1.54, 0.881, -7.249], [3.08, 3.557, -7.248], [4.613, 0.887, -7.234], [-0.004, 3.552, -5.35], [1.539, 0.884, -5.352], [3.078, 3.554, -5.351], [4.614, 0.887, -5.343], [1.537, 4.439, -4.726], [3.076, 1.776, -4.726], [-1.538, 4.44, -4.724], [0.0, 1.775, -4.726], [1.538, 4.44, -2.836], [3.076, 1.776, -2.836], [-1.538, 4.44, -2.836], [0.0, 1.776, -2.836], [0.0, 0.0, -2.205], [-1.538, 2.664, -2.205], [3.076, 0.0, -2.205], [1.538, 2.664, -2.205], [0.0, 0.0, -0.312], [-1.538, 2.664, -0.312], [3.076, 0.0, -0.312], [1.538, 2.664, -0.312], [1.538, 4.44, 0.312], [3.076, 1.776, 0.312], [-1.538, 4.44, 0.312], [0.0, 1.776, 0.312], [1.538, 4.44, 2.199], [3.076, 1.776, 2.199], [-1.538, 4.44, 2.199], [0.0, 1.776, 2.199], [0.0, 3.552, 2.83], [1.538, 0.888, 2.83], [3.076, 3.552, 2.83], [4.614, 0.888, 2.83], [0.003, 3.552, 4.726], [1.537, 0.889, 4.733], [3.073, 3.557, 4.726], [4.61, 0.886, 4.726], [1.536, 4.441, 5.354], [3.081, 1.785, 5.347], [-1.536, 4.432, 5.347], [-0.011, 1.779, 5.347], [-1.53, 4.424, 7.231], [-0.023, 1.778, 7.23], [3.084, 1.797, 7.23], [1.535, 4.442, 7.258], [4.611, 2.666, 8.007], [0.062, 0.025, 7.838], [1.522, 2.598, 7.838], [3.021, 0.048, 7.839], [1.535, 4.442, 9.134], [1.494, 2.73, 9.688], [3.038, 5.262, 9.691], [0.073, 5.335, 9.689], [0.366, 1.509, 10.383], [-1.488, 4.89, 10.385], [2.662, 1.598, 10.392], [2.686, 3.762, 10.622], [0.366, 3.781, 10.622], [4.615, 0.453, 10.624], [4.612, 2.669, 10.597], [1.137, 2.14, 12.518], [-2.431, 5.238, 12.517], [2.821, 0.594, 12.522], [3.3, 2.846, 12.462], [-0.724, 3.695, 12.461], [5.093, 1.429, 12.468], [1.533, 4.438, 12.531], [2.843, 4.179, 14.295], [-1.116, 4.953, 14.296], [0.234, 1.145, 14.299], [4.607, 2.661, 14.26], [4.175, 0.377, 14.299], [2.405, 1.884, 14.3], [0.652, 3.43, 14.299], [3.287, 2.912, 16.069], [-0.667, 3.672, 16.069], [-2.423, 5.196, 16.084], [5.048, 1.387, 16.07], [1.532, 4.435, 16.095], [2.851, 0.624, 16.081], [1.093, 2.151, 16.086], [2.851, 4.186, 17.865], [-1.1, 4.943, 17.864], [0.218, 1.133, 17.868], [4.605, 2.658, 17.852], [4.168, 0.376, 17.873], [2.41, 1.903, 17.868], [0.649, 3.42, 17.87], [3.284, 2.923, 19.657], [-0.674, 3.66, 19.655], [-2.407, 5.191, 19.659], [5.043, 1.376, 19.65], [1.523, 4.439, 19.659], [2.86, 0.628, 19.651], [1.09, 2.148, 19.653]]}}], "notes_on_the_results": {"notes": ["in 1 of its 3 cells the two crystals have mixed, so the interface isn't abrupt: the barrier there is that of the mixed layer found, and not of the contact's own crystal and face, and the interface energy includes the heat of that reaction, as far as this thin cell and short search let it go", "the search could add or remove atoms at the chemical potentials given, as if from a reservoir, and the interface energy includes what that gained; had the two crystals been their only source, with pure elements left over, the same cells would give 2.37 J/m², or less if those elements reacted in turn"]}, "run_times": ["structure search with the learned potential PET-MAD, 3 runs (122 to 234 atoms): 843 to 1,627 s each on 16 vCPUs (AMD EPYC).", "r²SCAN relaxation in our DFT code, 3 runs (122 to 234 atoms): 82 to 267 s each on 16 vCPUs (AMD EPYC, Intel Xeon).", "r²SCAN single point in our DFT code (234 atoms): 719 s on 16 vCPUs (AMD EPYC).", "r²SCAN single point in our DFT code, 2 runs (122 to 218 atoms): 88 to 118 s each on 16 vCPUs (AMD EPYC, Intel Xeon)."]}